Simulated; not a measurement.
{"formula": "Mn3Ti(PO4)4", "space_group": "Pm", "property": "magnetic ground state among collinear orders", "method": {"name": "r²SCAN+U (U = 1.7 eV on Mn and 1.4 eV on Ti)", "program": "dft", "known_error": "On oxides and halides with a U in our tests, it told rightly whether a magnet has a net moment or is an antiferromagnet in 158 of 184, missed measured ordered moments by 0.3 μB on average, and gave an order to 10 of 11 that really have none. Its competing phases and elements may have used any of our builds. Put on one zero, their energies agreed within 0.13 meV per atom in nine of ten, but about one magnetic run in fifty ended in another state."}, "notes": ["The moments are spins alone, and a site's is that within a sphere whose radius is about 0.4 of its atom's shortest bond.", "A label such as Mn1 counts that element's sites, in the structure's order.", "In our tests on oxides, the gap in r²SCAN with a U missed measured ones by 0.5 eV on average, and was about as often too wide as too narrow."], "caution": "Some of these results are doubtful; see the notes after them.", "structure": {"cell": {"a": 4.877, "b": 5.937, "c": 9.817, "beta": 89.94}, "sites": [["Mn", "1a", 0, 0, 0], ["Mn", "1a", 0.3727, 0, 0.5118], ["Mn", "1b", 0.5087, 0.5, 0.0714], ["Ti", "1b", 0.875, 0.5, 0.565], ["P", "1a", 0.5206, 0, 0.1847], ["P", "1a", 0.8479, 0, 0.6982], ["P", "1b", 0.0214, 0.5, 0.8873], ["P", "1b", 0.2995, 0.5, 0.3837], ["O", "1a", 0.1538, 0, 0.6847], ["O", "1a", 0.2099, 0, 0.1586], ["O", "1a", 0.5735, 0, 0.3352], ["O", "1a", 0.7623, 0, 0.8482], ["O", "1b", 0.069, 0.5, 0.7315], ["O", "1b", 0.2771, 0.5, 0.2304], ["O", "1b", 0.5995, 0.5, 0.4277], ["O", "1b", 0.7107, 0.5, 0.9086], ["O", "2c", 0.1647, 0.2971, 0.9537], ["O", "2c", 0.1405, 0.304, 0.4541], ["O", "2c", 0.6639, 0.2028, 0.1132], ["O", "2c", 0.7126, 0.2067, 0.6232]], "relaxed_in": "r²SCAN+U (U = 1.7 eV on Mn and 1.4 eV on Ti)", "starting_structure": "a calculated one from the Materials Project"}, "values": {"magnetic_order": "ferrimagnetic", "kind_of_order_is_decided_in_this_method": false, "net_moment_μB_per_formula_unit": 5.0, "magnetisation_T": 0.2, "site_moments_μB": {"Mn1": -3.31, "Mn2": 4.04, "Mn3": 3.36, "Ti": 0.04}, "list_of_orders": [{"order": "spins opposed in all of the Mn1–Mn3 pairs at 3.88 Å, none at 3.93 Å and none of the Mn1–Mn2 pairs at 5.13 Å", "energy_meV_per_magnetic_atom": -3.2}, {"order": "spins opposed in all of the Mn1–Mn3 pairs at 3.88 Å, none at 3.93 Å and all of the Mn1–Mn2 pairs at 5.13 Å", "energy_meV_per_magnetic_atom": -2.8}, {"order": "spins opposed in all of the Mn1–Mn3 pairs at 3.88 Å, all at 3.93 Å and none of the Mn1–Mn2 pairs at 5.13 Å", "energy_meV_per_magnetic_atom": -2.7}, {"order": "the ground state's order (spins opposed in all of the Mn1–Mn3 pairs at 3.88 Å, all at 3.93 Å and all of the Mn1–Mn2 pairs at 5.13 Å)", "energy_meV_per_magnetic_atom": -2.3}, {"order": "parallel spins", "energy_meV_per_magnetic_atom": 0}]}, "ground_state": {"method": "r²SCAN+U", "program": "dft", "energy_above_hull_meV_per_atom": 28}, "notes_on_the_results": {"notes": ["By their coarse meshes of k-points, the list's energies can be several meV off.", "The magnetic order is undecided, since the lowest states are too close to rank with confidence. One of them has opposed spins and no net moment, and the values are for another. Spins are opposed in all of the Mn1–Mn3 pairs at 3.88 Å and in all at 3.93 Å.", "No state is clearly lower than this one, of those found from 24 collinear starts. The list's distances and energies, per Mn, are from rougher runs with fewer k-points, on the structure relaxed from parallel spins. With the two compared states relaxed and with the full k-points, this state lies 2.7 meV per Mn below parallel spins. The gap depends on the order: in r²SCAN+U and on the same k-points, another state, with opposed spins and no net moment, has a gap that is 0.15 eV wider. The list leaves out further states, from −1.4 up.", "The electrons with a U may settle in several states, and this is the lowest that a search found in this cell."]}}